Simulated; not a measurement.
{"series": "The size of Ru on a site of Ni in metals", "what_changes": "the host", "about": "These values are gathered from the members' own records, and the series may have further members that aren't given here. A pair of members is compared in the methods that have both. The methods disagree on it if two put it in opposite orders, each by more than any stated margin, and it's otherwise too close to tell if one is within that margin. Signs are counted likewise. A percentage is null where the mean size is within the margin. Agreement between methods doesn't show that they're right.", "quantities": [{"quantity": "the relaxation volume, in Å³", "methods_and_checks": ["Plane-wave PAW DFT, from supercells' stresses, with each method on its own lattice. On about 4×4×4 k-points the main method (PBEsol, or RPBE in Fe, Co and Ni) missed 63 measured volumes of solutes and vacancies in elemental metals by just over 25% of their mean size on average, with every clear sign right, which narrowly fails a mark that was set beforehand. It was worst in iron and for both vacancies that were checked, whose contractions came out about twice the measured ones. No compound was checked. The series' departures from straight lines depend on the k-mesh, and are unsure."], "members": [{"member": "B2 NiAl", "PBEsol": 3.6, "r²SCAN": 3.7, "RPBE": 3.4}, {"member": "fluorite-type NiSi2", "PBEsol": 3.1, "r²SCAN": 3.4, "RPBE": 2.8}, {"member": "orthorhombic NiSi", "PBEsol": 5.4, "r²SCAN": 5.4, "RPBE": 5.0}], "agreement": {"margin": 0.7, "all methods": {"on_each_member's_sign": {"agree": 3, "disagree": 0}, "on_each_pair's_order": {"agree": 2, "disagree": 0, "too_close_to_tell": 1}}, "r²SCAN against PBEsol": {"on_each_member's_sign": {"agree": 3, "disagree": 0}, "on_each_pair's_order": {"agree": 2, "disagree": 0, "too_close_to_tell": 1}, "mean_difference": 0.133, "mean_absolute_difference_as_percent_of_the_mean_size": 3.3, "mean_absolute_difference_in_changes_between_members_as_percent_of_their_mean_size": 13.0}, "RPBE against PBEsol": {"on_each_member's_sign": {"agree": 3, "disagree": 0}, "on_each_pair's_order": {"agree": 2, "disagree": 0, "too_close_to_tell": 1}, "mean_difference": -0.3, "mean_absolute_difference_as_percent_of_the_mean_size": 7.4, "mean_absolute_difference_in_changes_between_members_as_percent_of_their_mean_size": 8.7}}}]}